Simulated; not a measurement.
{"formula": "Ag2InGaO4", "space_group": "P-3m1", "property": "point defect", "of": {"defect": "Dy on Ag's site"}, "method": {"name": "HSE06 supercell at one k-point, with the atoms held where r²SCAN left them after a search in PBEsol, and corrected for its size, with the 4f electrons of Dy held in the core, as many as Dy³⁺ has", "program": "VASP 6.6.1, with our DFT code for the band gap and the permittivities, and pydefect 0.10.1 for the correction", "known_error": "This sort of defect wasn't checked systematically, but donors' levels deeper than 0.1 eV were 0.3 eV from measured ones on average, and anion vacancies' 0.5 eV; any level at which the 4f shell of Dy gains or loses an electron is missing, and so is any charge that needs one."}, "notes": ["Charges from +2 to 0 were calculated, in a supercell of 96 atoms whose images lie 10.8 Å apart. There, at one mean-value k-point, away from Γ, VASP relaxed nine defect structures with PBEsol, and then, with r²SCAN, the best at each charge that the defect held. A relaxation stops, often at its first step in the second functional, once it is predicted to gain under 4 meV more in the first or 8 meV in the second, and that gain is counted. One that runs out of steps may have up to 50 meV left. The size correction (after Kumagai and Oba) uses a static permittivity of 7.8 to 11.2 by axis.", "The 4f electrons of Dy are held in the core, so any band edge, level or trapping that they would bring is left out.", "Only the nearest neighbours are listed, so longer bonds may be left out.", "The remaining notes are on the crystal's structure and ground state.", "r²SCAN puts Cu's and Ag's filled d levels too high, so such a compound's gap is typically 0.8 to 1.5 eV too narrow, and can close."], "caution": "Some of these results are doubtful; see the notes after them.", "structure": {"cell": {"a": 3.129, "c": 12.581}, "sites": [["Ag", "2d", "1/3", "2/3", 0.2575], ["In", "1a", 0, 0, 0], ["Ga", "1b", 0, 0, 0.5], ["O", "2d", "1/3", "2/3", 0.0915], ["O", "2d", "1/3", "2/3", 0.4242]], "relaxed_in": "r²SCAN", "starting_structure": "a calculated one from the Open Quantum Materials Database"}, "values": {"host_band_gap_eV": 1.75, "stable_charges": [2, 1, 0], "further_charges_may_be_stable": true, "transition_levels": [{"charges": "+2/+1", "above_valence_band_eV": null, "below_conduction_band_eV": null}, {"charges": "+1/0", "above_valence_band_eV": null, "below_conduction_band_eV": null}]}, "ground_state": {"method": "r²SCAN", "program": "our DFT code", "energy_above_hull_meV_per_atom": 49, "magnetic_order": "none"}, "notes_on_the_results": {"notes": ["VASP then ran HSE06 on two of the defect's structures and on the perfect cell, with the atoms held. Those are the states that were stable in r²SCAN or might become so, and the hybrid hasn't tested any other charge. The valence-band top is the perfect cell's highest level, moved by r²SCAN's step from its k-point to the true top, and the gap of 1.8 eV is HSE06's by our DFT code.", "A carrier is widely spread in the hybrid. In so small a cell its exchange with itself and the size correction then make its level too deep, so that isn't settled.", "As the Fermi level rises through the gap, the defect's charge goes from +2 to +1, then 0. (+2/+1) isn't settled, and came out 1.69 eV above the valence-band top and 0.06 eV below the conduction-band bottom. (+1/0) isn't settled: at a charge of 0, a further electron may well be held like the one before it, but this method can't show by how much. It isn't known whether the defect can turn negative.", "Counting from the valence-band top, the study from r²SCAN's energies, in the same gap, has (+2/+1) shallow, about 0.18 eV from the conduction-band bottom by a hydrogen-like model; (+1/0) shallow, about 0.046 eV from the conduction-band bottom by a hydrogen-like model.", "At a charge of +2, it has 2 O at 2.10 Å, where Ag had 2 O at 2.09 Å, and lies 0.6 Å off the site. At a charge of +1, with one unpaired electron, it has 2 O at 2.14 Å, where Ag had 2 O at 2.09 Å, and lies 0.8 Å off the site.", "At a charge of +1 a carrier has a wide orbital, which in so small a cell gains up to 0.10 eV too much by exchange with itself, so it may be bound that much less."]}, "run_times": {"this_property": ["Our DFT code, r²SCAN single point (8 atoms, 144 k-points): 5 s on 4 vCPUs (Intel Xeon 6975P-C).", "Our DFT code, HSE06 single point with band energies (8 atoms, 225 k-points, bands at 2 k-points): 49 s on 16 vCPUs (AMD EPYC).", "Our DFT code, r²SCAN single point with band energies (8 atoms, 225 k-points, bands at 4 k-points): 5 s on 4 vCPUs (Intel Xeon).", "Our DFT code, r²SCAN DFPT Γ-point phonons, permittivity and Born charges with their ground state (8 atoms, 225 k-points, further k-points of its own for the field's response): 2.6 min on 4 vCPUs (Intel Xeon Platinum 8488C).", "pydefect, finite-size charge corrections, 8 runs: 2 to 3 s each on 4 vCPUs, summing to 23 s.", "Its runs, timed or not, include those on the perfect crystal, and the semilocal search for the defect's structures."]}}